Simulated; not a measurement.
{"material": "amorphous SiO₂/largely crystalline HfO₂ with an oxide layer of 75% Na and 25% Ga", "family": "dipole layers between amorphous silica and largely crystalline hafnia", "design": {"dopant": "Ga", "codopant": "Na", "share": 75}, "added_cations_1e14_per_cm2": {"Ga": 1.81, "Na": 5.44}, "method": "Learned potentials made this structure. NEP89 quenched the two films, and PET-MAD relaxed them, and then, with every mass set to 25 u, melted the middle of the stack at 5000 K, held it at 3200 K for 4.5 ps, cooled it to 1400 K in 9 ps and then to 100 K, and relaxed it. r²SCAN at 500 eV (PAW, Γ point, dipole correction) then relaxed it for up to 12 steps, towards 0.12 eV/Å. Atoms tagged 0 stayed where the potentials put them, and those tagged 2 moved as one body. The undoped stacks' and crystalline oxides' values were calculated beforehand in the DFT code, with the same PAW files. A threshold shift is the vacuum step of a blank, which is the same stack with a layer of HfO₂, less this stack's.", "check_against_measurements": "This method missed its check: for six elements, differences between mean shifts were 0.32 V off, where 0.25 was allowed and predicting no change gives 0.44. That supports a large change's direction, and not its size. The other quantities are unchecked. No measured shift was compared for Ga. No measured shift was compared for Na.", "limits": "There is no silicon channel, gate metal or fixed charge, and the layer was put at the interface by hand. The potentials have no explicit long-range electrostatics. PET-MAD's energies favour large dipoles more than r²SCAN's do, so it probably exaggerates differences between layers. The slab's free faces can set its gap. The melt's height is fixed by an assumed volume for each oxide, which the added thickness mostly repeats.", "note": "This is one small glass. Its step scatters from glass to glass by 0.6 to 1.2 V, depending on the layer, so only the mean of many is a prediction. A state's shares are as the DFT code divides it among the atoms, and another division would give other shares.", "zero_of_the_shifts": "The blank only adds HfO₂ to HfO₂, which should shift nothing, yet its vacuum step lies 0.26 ± 0.05 V from that of the stack with no layer, for an unknown cause. So the zero of these shifts is unsure by about that much, and those from the blank were mostly more negative than the measured ones.", "threshold_shift_of_all_cells_V": {"mean": -1.174, "standard_error": 0.081, "cells": 125, "mean_from_the_stack_with_no_layer": -0.91}, "r2SCAN": {"vacuum_step_hafnia_less_silica_eV": -0.448, "slab_gap_eV": 4.344, "highest_filled_state_shares": {"O": 0.96, "Si": 0.0, "Hf": 0.04, "Na": 0.0, "Ga": 0.0}, "lowest_empty_state_shares": {"O": 0.64, "Si": 0.13, "Hf": 0.06, "Na": 0.1, "Ga": 0.07}, "threshold_shift_V": -1.329, "largest_force_left_eV_per_angstrom": 0.051, "dopants": {"Ga": {"effective_coordination_number": 3.95, "oxygen_bond_angstrom": 1.843, "share_of_its_oxygens_on_Si": 0.43, "share_of_its_oxygens_on_Hf": 0.43}, "Na": {"effective_coordination_number": 3.97, "oxygen_bond_angstrom": 2.345, "share_of_its_oxygens_on_Si": 0.7, "share_of_its_oxygens_on_Hf": 0.57}}, "Si_O_Si_bridges": 41, "oxygens_on_one_Si": 14, "O_O_bonds": 0}, "structure_from_the_learned_potentials": {"cell_angstrom": [10.5, 10.5, 29.0], "elements": "O O Si O Si Si Si O O O O Si O O O O O O O Si O Si O Si O Si Si O O Si O Si O O O O O Si O O Si O Si Si O O Si O O O O Si Si O O O Si O Si O O O O O O O O Si O Si Si O O O O O Hf O O Hf Hf Hf O O Hf O O O O O Hf O O Hf Hf Hf Hf O O O O O Hf O Hf O O O Hf O O O O O O O Hf Hf Hf Hf Hf O Hf Hf O O O O O O Hf O O Hf O O O Hf O O Hf O O O Na O Na Na Na O O O Ga Na Ga O Na O", "tags": "10101110010010010110101010010010010000111011101000000100111001110110001011212111111121122221121212111121122121122222111111212111111121111221111111111111111111", "positions_angstrom": [[3.669, 1.332, 10.156], [4.858, 1.587, 7.804], [5.048, 6.963, 9.639], [4.294, 5.002, 6.882], [0.977, 3.825, 11.528], [3.062, 1.429, 11.674], [4.195, 5.147, 14.624], [9.667, 4.363, 6.286], [8.791, 8.791, 8.43], [1.782, 2.438, 11.58], [9.619, 6.216, 7.95], [8.195, 3.984, 6.907], [4.455, 6.099, 10.877], [8.882, 0.385, 5.335], [7.023, 5.058, 6.551], [10.415, 3.78, 10.253], [2.601, 3.229, 6.07], [2.558, 10.449, 12.066], [8.044, 2.565, 10.842], [2.325, 1.642, 6.171], [2.563, 7.71, 11.729], [7.65, 1.052, 6.181], [3.594, 6.013, 13.368], [9.894, 7.629, 8.686], [5.334, 8.943, 12.519], [5.708, 5.776, 7.139], [1.197, 8.036, 6.41], [2.854, 8.855, 14.448], [0.794, 8.129, 8.008], [0.125, 5.529, 6.856], [5.867, 8.306, 10.038], [8.999, 10.402, 8.435], [2.305, 1.253, 7.774], [3.244, 3.842, 14.799], [0.942, 1.291, 5.428], [7.701, 0.554, 7.733], [5.988, 5.991, 8.726], [3.509, 1.893, 8.681], [7.175, 10.384, 11.351], [7.688, 7.749, 11.722], [3.103, 6.199, 11.835], [0.524, 9.231, 5.558], [6.507, 8.863, 11.413], [7.963, 9.646, 16.121], [2.01, 5.081, 11.386], [8.339, 3.732, 8.504], [9.862, 5.196, 13.688], [3.242, 3.494, 8.69], [4.696, 9.592, 7.247], [5.389, 7.23, 6.477], [7.774, 2.646, 6.128], [4.857, 0.524, 6.546], [4.173, 8.086, 7.154], [8.28, 5.25, 10.758], [3.883, 7.493, 8.648], [3.593, 0.827, 5.562], [8.804, 3.825, 10.057], [4.285, 6.101, 15.916], [8.864, 6.692, 11.35], [1.544, 5.079, 7.516], [6.196, 0.616, 5.647], [0.048, 3.953, 12.844], [4.192, 1.938, 12.69], [9.901, 7.408, 10.284], [0.556, 6.672, 5.789], [9.289, 0.411, 9.942], [0.231, 5.602, 14.932], [10.387, 0.167, 5.915], [2.803, 8.039, 6.294], [2.924, 4.26, 7.285], [8.428, 0.975, 11.218], [10.269, 0.291, 7.525], [4.975, 2.728, 20.294], [8.487, 1.062, 20.876], [6.082, 4.518, 21.841], [9.168, 2.784, 15.24], [1.808, 6.264, 22.818], [4.982, 6.329, 20.41], [4.001, 0.748, 15.55], [1.163, 6.415, 19.195], [9.551, 1.03, 14.559], [4.387, 2.687, 18.07], [9.325, 0.963, 12.533], [8.454, 7.988, 20.909], [9.493, 1.015, 22.596], [5.32, 0.887, 18.232], [2.921, 7.889, 19.228], [6.081, 1.017, 21.849], [8.279, 2.765, 22.943], [3.137, 8.016, 22.78], [6.97, 6.27, 21.223], [8.405, 8.314, 16.897], [2.422, 2.887, 17.598], [1.808, 9.761, 22.822], [4.067, 8.036, 20.98], [6.971, 2.766, 21.224], [1.258, 2.585, 19.138], [8.277, 6.26, 22.938], [0.908, 0.774, 14.996], [6.372, 9.766, 15.932], [5.152, 8.116, 17.857], [2.486, 6.113, 20.929], [9.495, 4.516, 22.583], [7.47, 6.305, 19.265], [4.697, 2.389, 14.605], [3.133, 1.014, 22.769], [0.056, 2.758, 21.88], [9.812, 6.24, 18.248], [6.971, 9.768, 21.226], [8.474, 4.505, 20.847], [0.603, 4.488, 19.526], [8.276, 9.762, 22.949], [0.055, 6.263, 21.882], [0.055, 9.761, 21.891], [6.08, 8.017, 21.85], [0.768, 4.511, 23.656], [4.097, 4.542, 20.951], [4.061, 0.973, 20.951], [4.807, 9.907, 17.13], [8.869, 4.47, 18.753], [7.387, 3.693, 15.354], [7.753, 9.771, 19.236], [9.493, 8.016, 22.592], [8.686, 7.89, 18.846], [3.135, 4.517, 22.768], [7.907, 4.609, 17.019], [2.536, 9.734, 20.968], [5.003, 9.75, 20.442], [8.643, 0.483, 16.805], [7.514, 2.735, 19.227], [4.074, 6.459, 17.879], [2.116, 6.204, 17.525], [0.768, 1.016, 23.665], [8.736, 1.122, 18.767], [8.271, 4.955, 13.99], [4.183, 4.622, 18.794], [9.879, 2.769, 18.192], [1.807, 2.763, 22.816], [0.766, 8.01, 23.663], [2.904, 1.044, 19.256], [1.768, 9.743, 19.019], [0.251, 8.343, 19.181], [5.453, 3.103, 16.473], [2.508, 2.907, 20.912], [6.446, 10.41, 13.791], [9.822, 6.461, 12.603], [8.999, 6.388, 16.055], [1.128, 3.668, 15.824], [0.722, 9.173, 11.495], [2.599, 9.7, 17.165], [0.28, 0.664, 19.122], [8.571, 9.75, 14.615], [2.367, 10.328, 15.39], [6.622, 4.174, 12.235], [3.468, 8.985, 12.751], [5.618, 4.471, 14.203], [1.928, 6.968, 15.313], [6.659, 2.056, 14.288]]}, "structure_after_r2SCAN": {"cell_angstrom": [10.5, 10.5, 29.0], "elements": "O O Si O Si Si Si O O O O Si O O O O O O O Si O Si O Si O Si Si O O Si O Si O O O O O Si O O Si O Si Si O O Si O O O O Si Si O O O Si O Si O O O O O O O O Si O Si Si O O O O O Hf O O Hf Hf Hf O O Hf O O O O O Hf O O Hf Hf Hf Hf O O O O O Hf O Hf O O O Hf O O O O O O O Hf Hf Hf Hf Hf O Hf Hf O O O O O O Hf O O Hf O O O Hf O O Hf O O O Na O Na Na Na O O O Ga Na Ga O Na O", "tags": "10101110010010010110101010010010010000111011101000000100111001110110001011212111111121122221121212111121122121122222111111212111111121111221111111111111111111", "positions_angstrom": [[3.675, 1.319, 10.148], [4.858, 1.587, 7.804], [5.044, 6.955, 9.642], [4.294, 5.002, 6.882], [0.986, 3.8, 11.502], [3.06, 1.402, 11.667], [4.213, 5.102, 14.629], [9.667, 4.363, 6.286], [8.791, 8.791, 8.43], [1.773, 2.402, 11.548], [9.619, 6.216, 7.95], [8.195, 3.984, 6.907], [4.458, 6.074, 10.864], [8.882, 0.385, 5.335], [7.023, 5.058, 6.551], [10.429, 3.77, 10.222], [2.601, 3.229, 6.07], [2.57, 10.416, 12.051], [8.07, 2.546, 10.848], [2.325, 1.642, 6.171], [2.579, 7.674, 11.732], [7.65, 1.052, 6.181], [3.613, 5.953, 13.36], [9.894, 7.629, 8.686], [5.344, 8.93, 12.522], [5.708, 5.776, 7.139], [1.197, 8.036, 6.41], [2.829, 8.794, 14.426], [0.794, 8.129, 8.008], [0.125, 5.529, 6.856], [5.866, 8.295, 10.039], [8.999, 10.402, 8.435], [2.305, 1.253, 7.774], [3.268, 3.794, 14.814], [0.942, 1.291, 5.428], [7.701, 0.554, 7.733], [5.988, 5.991, 8.726], [3.509, 1.893, 8.681], [7.186, 10.366, 11.341], [7.687, 7.729, 11.719], [3.116, 6.162, 11.835], [0.524, 9.231, 5.558], [6.513, 8.848, 11.412], [8.019, 9.568, 16.127], [2.024, 5.051, 11.368], [8.339, 3.732, 8.504], [9.873, 5.16, 13.68], [3.242, 3.494, 8.69], [4.696, 9.592, 7.247], [5.389, 7.23, 6.477], [7.774, 2.646, 6.128], [4.857, 0.524, 6.546], [4.173, 8.086, 7.154], [8.284, 5.229, 10.758], [3.883, 7.493, 8.648], [3.593, 0.827, 5.562], [8.815, 3.811, 10.057], [4.285, 6.064, 15.916], [8.863, 6.672, 11.352], [1.544, 5.079, 7.516], [6.196, 0.616, 5.647], [0.051, 3.932, 12.811], [4.178, 1.929, 12.685], [9.898, 7.393, 10.283], [0.556, 6.672, 5.789], [9.296, 0.41, 9.936], [0.252, 5.552, 14.922], [10.387, 0.167, 5.915], [2.803, 8.039, 6.294], [2.924, 4.26, 7.285], [8.445, 0.953, 11.227], [10.269, 0.291, 7.525], [5.019, 2.651, 20.307], [8.53, 0.993, 20.89], [6.122, 4.442, 21.86], [9.188, 2.721, 15.241], [1.847, 6.189, 22.836], [5.026, 6.254, 20.439], [4.042, 0.655, 15.503], [1.193, 6.336, 19.23], [9.579, 0.964, 14.587], [4.424, 2.613, 18.102], [9.33, 0.915, 12.547], [8.489, 7.917, 20.93], [9.532, 0.94, 22.614], [5.351, 0.796, 18.215], [2.961, 7.811, 19.239], [6.12, 0.942, 21.867], [8.318, 2.69, 22.961], [3.177, 7.94, 22.798], [7.01, 6.195, 21.241], [8.479, 8.255, 16.922], [2.465, 2.823, 17.627], [1.848, 9.686, 22.84], [4.111, 7.964, 21.006], [7.011, 2.691, 21.242], [1.296, 2.503, 19.162], [8.316, 6.184, 22.957], [0.94, 0.721, 15.001], [6.427, 9.681, 15.936], [5.165, 8.051, 17.852], [2.529, 6.037, 20.948], [9.534, 4.441, 22.602], [7.515, 6.236, 19.288], [4.709, 2.334, 14.61], [3.173, 0.938, 22.788], [0.096, 2.682, 21.898], [9.852, 6.162, 18.274], [7.011, 9.692, 21.245], [8.512, 4.425, 20.864], [0.638, 4.405, 19.554], [8.316, 9.686, 22.967], [0.095, 6.188, 21.901], [0.094, 9.686, 21.91], [6.12, 7.942, 21.868], [0.808, 4.435, 23.674], [4.142, 4.471, 20.975], [4.102, 0.894, 20.975], [4.844, 9.833, 17.107], [8.911, 4.392, 18.776], [7.412, 3.63, 15.369], [7.805, 9.7, 19.26], [9.533, 7.94, 22.61], [8.739, 7.818, 18.876], [3.175, 4.442, 22.786], [7.947, 4.527, 17.035], [2.584, 9.657, 20.989], [5.05, 9.675, 20.46], [8.679, 0.423, 16.797], [7.549, 2.654, 19.242], [4.09, 6.39, 17.894], [2.138, 6.11, 17.556], [0.807, 0.94, 23.683], [8.782, 1.05, 18.784], [8.292, 4.889, 13.989], [4.239, 4.556, 18.808], [9.923, 2.692, 18.21], [1.846, 2.687, 22.834], [0.806, 7.935, 23.682], [2.953, 0.964, 19.268], [1.814, 9.663, 19.045], [0.295, 8.27, 19.222], [5.475, 3.019, 16.483], [2.548, 2.828, 20.93], [6.492, 10.353, 13.818], [9.818, 6.438, 12.606], [9.027, 6.314, 16.087], [1.159, 3.617, 15.849], [0.728, 9.088, 11.605], [2.629, 9.63, 17.166], [0.322, 0.58, 19.146], [8.63, 9.664, 14.622], [2.393, 10.262, 15.4], [6.683, 4.048, 12.289], [3.481, 8.955, 12.749], [5.642, 4.433, 14.229], [1.952, 6.901, 15.357], [6.664, 2.015, 14.266]]}, "run_times": ["melt and quench of 2 cells with the learned potential PET-MAD, 64 runs (158 atoms): 2,685 to 6,241 s each on 4 vCPUs (AMD EPYC, Intel Xeon).", "r²SCAN relaxation, 125 runs (158 atoms): 138 to 780 s each on 16 vCPUs (AMD EPYC, Intel Xeon).", "HSE06 single point, 4 runs (158 atoms): 514 to 1,085 s each on 16 vCPUs (AMD EPYC, Intel Xeon)."]}